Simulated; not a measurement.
{"material": "amorphous SiO₂/largely crystalline HfO₂ with an oxide layer of 50% Na and 50% Nb", "family": "dipole layers between amorphous silica and largely crystalline hafnia", "design": {"dopant": "Na", "codopant": "Nb", "share": 50}, "added_cations_1e14_per_cm2": {"Na": 3.63, "Nb": 3.63}, "method": "Learned potentials made this structure. NEP89 quenched the two films, and PET-MAD relaxed them, and then, with every mass set to 25 u, melted the middle of the stack at 5000 K, held it at 3200 K for 4.5 ps, cooled it to 1400 K in 9 ps and then to 100 K, and relaxed it. r²SCAN at 500 eV (PAW, Γ point, dipole correction) then relaxed it for up to 12 steps, towards 0.12 eV/Å. Atoms tagged 0 stayed where the potentials put them, and those tagged 2 moved as one body. The undoped stacks' and crystalline oxides' values were calculated beforehand in the DFT code, with the same PAW files. A threshold shift is the vacuum step of a blank, which is the same stack with a layer of HfO₂, less this stack's.", "check_against_measurements": "This method missed its check: for six elements, differences between mean shifts were 0.32 V off, where 0.25 was allowed and predicting no change gives 0.44. That supports a large change's direction, and not its size. The other quantities are unchecked. No measured shift was compared for Na. No measured shift was compared for Nb.", "limits": "There is no silicon channel, gate metal or fixed charge, and the layer was put at the interface by hand. The potentials have no explicit long-range electrostatics. PET-MAD's energies favour large dipoles more than r²SCAN's do, so it probably exaggerates differences between layers. The slab's free faces can set its gap. The melt's height is fixed by an assumed volume for each oxide, which the added thickness mostly repeats.", "note": "This is one small glass. Its step scatters from glass to glass by 0.6 to 1.2 V, depending on the layer, so only the mean of many is a prediction. A state's shares are as the DFT code divides it among the atoms, and another division would give other shares.", "zero_of_the_shifts": "The blank only adds HfO₂ to HfO₂, which should shift nothing, yet its vacuum step lies 0.26 ± 0.05 V from that of the stack with no layer, for an unknown cause. So the zero of these shifts is unsure by about that much, and those from the blank were mostly more negative than the measured ones.", "threshold_shift_of_all_cells_V": {"mean": -1.181, "standard_error": 0.086, "cells": 126, "mean_from_the_stack_with_no_layer": -0.92}, "r2SCAN": {"vacuum_step_hafnia_less_silica_eV": 2.323, "slab_gap_eV": 1.83, "highest_filled_state_shares": {"Si": 0.0, "O": 0.96, "Hf": 0.04, "Nb": 0.0, "Na": 0.0}, "lowest_empty_state_shares": {"Si": 0.33, "O": 0.64, "Hf": 0.0, "Nb": 0.0, "Na": 0.03}, "threshold_shift_V": -3.564, "largest_force_left_eV_per_angstrom": 0.072, "dopants": {"Na": {"effective_coordination_number": 4.64, "oxygen_bond_angstrom": 2.407, "share_of_its_oxygens_on_Si": 0.59, "share_of_its_oxygens_on_Hf": 0.45}, "Nb": {"effective_coordination_number": 4.65, "oxygen_bond_angstrom": 1.923, "share_of_its_oxygens_on_Si": 0.12, "share_of_its_oxygens_on_Hf": 0.71}}, "Si_O_Si_bridges": 45, "oxygens_on_one_Si": 6, "O_O_bonds": 0}, "structure_from_the_learned_potentials": {"cell_angstrom": [10.5, 10.5, 29.0], "elements": "Si Si O O O O Si Si O Si Si Si O O Si O O O O O Si Si Si O Si Si O O Si Si O Si O O O O O Si Si O O O O O O O O O O O Si O Si O O O Si O O O Si O O O O O O O O Si Si O O O O O Hf Hf Hf O O O Hf O O O O O Hf O Hf O Hf O O O O Hf O O Hf O Hf Hf Hf O O Hf Hf O Hf O O O O O Hf O O O O O Hf Hf Hf O Hf O Hf O O O O O O Hf O O O O O Hf O Hf Nb O O O Na Nb Nb O Nb O O O O Na Na O O Na O O", "tags": "11101110100010000010101010011111000100001110011001001010010111100110010111211111121212222121212112221222111211222212111221212112221111222222112111111111111111111111", "positions_angstrom": [[1.325, 0.548, 11.992], [8.15, 0.961, 9.281], [1.948, 5.78, 9.656], [2.651, 1.291, 7.274], [2.372, 2.965, 14.797], [9.188, 0.203, 10.282], [4.384, 8.38, 12.48], [8.625, 1.405, 6.164], [7.367, 6.403, 12.486], [2.862, 2.906, 7.204], [1.826, 6.92, 8.557], [10.411, 3.842, 6.114], [3.913, 6.883, 12.064], [6.499, 3.457, 7.437], [7.624, 4.631, 7.482], [4.256, 3.054, 6.283], [7.015, 5.874, 6.658], [8.949, 10.359, 5.742], [5.95, 8.611, 12.143], [7.37, 8.236, 5.616], [9.272, 10.101, 11.874], [3.783, 0.12, 7.311], [2.461, 4.29, 9.94], [3.461, 9.398, 6.28], [7.294, 7.848, 11.734], [7.291, 8.768, 8.822], [8.755, 1.414, 7.807], [7.463, 4.152, 13.905], [0.203, 3.306, 11.478], [7.873, 3.879, 10.284], [1.956, 0.367, 10.444], [3.728, 5.368, 12.534], [2.096, 7.242, 5.411], [6.136, 8.044, 7.932], [7.091, 1.838, 5.678], [2.692, 5.357, 13.778], [9.135, 4.276, 7.027], [0.604, 6.722, 5.898], [6.324, 7.329, 6.468], [3.176, 3.6, 8.663], [1.134, 3.382, 10.131], [0.338, 9.768, 12.085], [7.613, 2.336, 9.877], [7.843, 4.937, 9.045], [9.776, 2.42, 5.532], [7.381, 7.826, 10.114], [1.751, 8.355, 9.402], [1.421, 3.504, 6.697], [3.222, 7.095, 7.734], [0.221, 1.749, 11.779], [3.409, 7.758, 6.256], [8.639, 8.682, 7.863], [6.692, 4.915, 12.751], [4.869, 7.239, 5.747], [3.57, 9.214, 11.345], [10.0, 7.893, 5.633], [8.78, 8.806, 6.214], [2.26, 0.833, 13.222], [7.026, 10.352, 9.07], [6.69, 4.219, 11.29], [1.567, 4.211, 14.173], [5.126, 4.881, 13.132], [9.284, 3.953, 11.079], [5.224, 0.85, 7.087], [3.758, 9.966, 8.772], [0.439, 4.673, 17.755], [3.349, 4.374, 11.285], [0.204, 5.249, 5.278], [0.657, 6.54, 7.515], [2.77, 9.516, 9.985], [5.748, 2.313, 6.565], [8.629, 8.631, 12.131], [3.41, 7.172, 18.923], [6.373, 2.485, 20.096], [7.831, 2.557, 23.717], [0.377, 4.74, 15.08], [1.552, 0.942, 15.361], [6.655, 4.372, 19.503], [5.219, 7.878, 19.232], [6.001, 9.532, 20.052], [8.358, 5.09, 16.355], [2.581, 6.061, 23.711], [9.945, 8.548, 19.754], [10.273, 2.559, 23.66], [8.519, 4.729, 19.393], [7.833, 6.055, 23.712], [2.574, 9.56, 23.714], [10.226, 7.812, 21.703], [8.977, 7.808, 23.29], [4.861, 8.822, 17.158], [6.39, 9.556, 22.19], [1.094, 2.45, 20.005], [8.978, 0.806, 23.292], [0.967, 5.827, 19.991], [7.504, 4.303, 21.9], [3.595, 0.471, 15.674], [0.09, 7.68, 18.149], [3.725, 0.808, 23.29], [4.977, 0.806, 21.705], [7.506, 0.804, 21.904], [3.515, 3.13, 16.922], [4.977, 7.806, 21.703], [3.725, 7.809, 23.287], [3.727, 4.308, 23.291], [1.906, 0.872, 18.867], [8.692, 9.911, 19.277], [6.999, 7.466, 17.985], [1.141, 6.061, 22.184], [8.257, 0.837, 18.035], [6.054, 6.176, 20.057], [6.391, 6.055, 22.189], [7.505, 7.808, 21.902], [4.977, 4.307, 21.707], [10.228, 0.808, 21.704], [6.089, 5.91, 15.587], [10.274, 6.06, 23.657], [1.825, 6.306, 18.156], [9.459, 2.483, 18.201], [5.947, 4.099, 17.676], [2.255, 7.812, 21.896], [2.256, 0.811, 21.898], [0.945, 9.707, 20.018], [6.39, 2.554, 22.19], [9.795, 3.615, 16.444], [1.138, 9.561, 22.185], [8.78, 10.336, 16.399], [5.118, 0.847, 19.513], [10.269, 9.561, 23.659], [1.142, 2.56, 22.186], [2.58, 2.56, 23.716], [5.008, 3.148, 15.469], [1.785, 7.432, 16.292], [1.063, 10.229, 17.24], [3.464, 10.268, 19.257], [5.016, 9.556, 23.657], [8.978, 4.305, 23.287], [5.022, 2.556, 23.664], [5.023, 6.06, 23.663], [7.826, 9.557, 23.722], [2.256, 4.31, 21.9], [6.714, 8.429, 15.292], [10.369, 4.053, 19.565], [10.228, 4.306, 21.701], [8.31, 0.949, 14.857], [0.387, 8.623, 16.291], [8.557, 0.583, 12.906], [0.844, 4.106, 12.684], [3.058, 4.972, 17.192], [3.839, 6.604, 15.619], [7.51, 7.115, 16.285], [6.573, 4.075, 15.866], [4.182, 8.72, 14.044], [5.054, 9.725, 15.584], [7.88, 2.552, 16.051], [0.662, 9.685, 14.789], [6.323, 0.827, 17.915], [9.328, 7.591, 15.703], [4.301, 1.821, 13.802], [0.636, 1.254, 8.866], [1.763, 2.099, 17.106], [3.755, 2.218, 18.682], [9.459, 6.045, 13.916], [10.214, 1.943, 15.154], [6.297, 0.506, 14.883]]}, "structure_after_r2SCAN": {"cell_angstrom": [10.5, 10.5, 29.0], "elements": "Si Si O O O O Si Si O Si Si Si O O Si O O O O O Si Si Si O Si Si O O Si Si O Si O O O O O Si Si O O O O O O O O O O O Si O Si O O O Si O O O Si O O O O O O O O Si Si O O O O O Hf Hf Hf O O O Hf O O O O O Hf O Hf O Hf O O O O Hf O O Hf O Hf Hf Hf O O Hf Hf O Hf O O O O O Hf O O O O O Hf Hf Hf O Hf O Hf O O O O O O Hf O O O O O Hf O Hf Nb O O O Na Nb Nb O Nb O O O O Na Na O O Na O O", "tags": "11101110100010000010101010011111000100001110011001001010010111100110010111211111121212222121212112221222111211222212111221212112221111222222112111111111111111111111", "positions_angstrom": [[1.308, 0.594, 11.956], [8.134, 0.974, 9.293], [1.959, 5.789, 9.646], [2.651, 1.291, 7.274], [2.318, 3.105, 14.713], [9.182, 0.229, 10.269], [4.364, 8.452, 12.458], [8.625, 1.405, 6.164], [7.319, 6.448, 12.46], [2.862, 2.906, 7.204], [1.826, 6.92, 8.557], [10.411, 3.842, 6.114], [3.94, 6.944, 12.001], [6.499, 3.457, 7.437], [7.624, 4.631, 7.482], [4.256, 3.054, 6.283], [7.015, 5.874, 6.658], [8.949, 10.359, 5.742], [5.921, 8.685, 12.064], [7.37, 8.236, 5.616], [9.255, 10.154, 11.889], [3.783, 0.12, 7.311], [2.456, 4.299, 9.947], [3.461, 9.398, 6.28], [7.269, 7.897, 11.73], [7.291, 8.768, 8.822], [8.755, 1.414, 7.807], [7.44, 4.17, 13.854], [0.181, 3.352, 11.468], [7.836, 3.886, 10.29], [1.924, 0.398, 10.392], [3.709, 5.448, 12.512], [2.096, 7.242, 5.411], [6.136, 8.044, 7.932], [7.091, 1.838, 5.678], [2.637, 5.501, 13.709], [9.135, 4.276, 7.027], [0.604, 6.722, 5.898], [6.324, 7.329, 6.468], [3.176, 3.6, 8.663], [1.107, 3.425, 10.102], [0.326, 9.809, 12.041], [7.562, 2.35, 9.849], [7.843, 4.937, 9.045], [9.776, 2.42, 5.532], [7.401, 7.83, 10.105], [1.732, 8.37, 9.359], [1.421, 3.504, 6.697], [3.222, 7.095, 7.734], [0.2, 1.789, 11.721], [3.409, 7.758, 6.256], [8.639, 8.682, 7.863], [6.655, 4.952, 12.732], [4.869, 7.239, 5.747], [3.524, 9.259, 11.322], [10.0, 7.893, 5.633], [8.78, 8.806, 6.214], [2.25, 0.932, 13.155], [7.026, 10.352, 9.07], [6.644, 4.263, 11.261], [1.515, 4.362, 14.129], [5.091, 4.929, 13.107], [9.253, 3.955, 11.049], [5.224, 0.85, 7.087], [3.758, 9.966, 8.772], [0.332, 4.912, 17.682], [3.349, 4.411, 11.276], [0.204, 5.249, 5.278], [0.657, 6.54, 7.515], [2.733, 9.541, 9.969], [5.748, 2.313, 6.565], [8.597, 8.688, 12.129], [3.3, 7.389, 18.807], [6.29, 2.713, 19.989], [7.698, 2.835, 23.628], [0.336, 4.911, 15.024], [1.463, 1.134, 15.326], [6.526, 4.623, 19.477], [5.096, 8.124, 19.178], [5.872, 9.795, 19.954], [8.286, 5.283, 16.236], [2.448, 6.34, 23.622], [9.818, 8.791, 19.673], [10.14, 2.838, 23.571], [8.38, 4.926, 19.248], [7.7, 6.334, 23.623], [2.441, 9.839, 23.625], [10.093, 8.09, 21.614], [8.844, 8.087, 23.2], [4.769, 9.015, 17.084], [6.257, 9.835, 22.1], [0.987, 2.735, 19.921], [8.845, 1.084, 23.203], [0.815, 6.119, 19.895], [7.371, 4.581, 21.811], [3.505, 0.624, 15.593], [-0.022, 7.955, 18.048], [3.592, 1.086, 23.201], [4.844, 1.085, 21.616], [7.373, 1.082, 21.815], [3.419, 3.367, 16.88], [4.844, 8.084, 21.614], [3.592, 8.088, 23.198], [3.594, 4.587, 23.202], [1.763, 1.12, 18.815], [8.559, 10.143, 19.184], [6.885, 7.669, 17.89], [1.008, 6.34, 22.095], [8.096, 1.097, 17.987], [5.95, 6.453, 19.975], [6.258, 6.334, 22.1], [7.372, 8.086, 21.813], [4.844, 4.585, 21.618], [10.095, 1.086, 21.615], [6.03, 6.073, 15.465], [10.14, 6.339, 23.568], [1.692, 6.549, 18.065], [9.393, 2.68, 18.144], [5.844, 4.349, 17.628], [2.122, 8.09, 21.806], [2.123, 1.089, 21.809], [0.794, 9.984, 19.908], [6.257, 2.832, 22.101], [9.717, 3.808, 16.407], [1.005, 9.839, 22.095], [8.662, 10.568, 16.37], [4.982, 1.101, 19.437], [10.136, 9.839, 23.57], [1.008, 2.838, 22.097], [2.446, 2.839, 23.626], [4.921, 3.333, 15.433], [1.677, 7.661, 16.181], [0.996, 10.455, 17.132], [3.333, 10.522, 19.15], [4.882, 9.835, 23.568], [8.845, 4.583, 23.198], [4.888, 2.835, 23.574], [4.89, 6.339, 23.574], [7.693, 9.835, 23.633], [2.122, 4.588, 21.811], [6.604, 8.614, 15.199], [10.252, 4.315, 19.503], [10.094, 4.584, 21.612], [8.246, 1.152, 14.819], [0.28, 8.846, 16.206], [8.532, 0.671, 12.863], [0.814, 4.193, 12.633], [2.932, 5.201, 17.086], [3.799, 6.88, 15.665], [7.41, 7.312, 16.203], [6.487, 4.244, 15.855], [4.137, 8.85, 13.989], [4.995, 9.937, 15.536], [7.784, 2.717, 16.068], [0.461, 9.947, 14.707], [6.156, 1.033, 17.797], [9.216, 7.81, 15.633], [4.258, 1.974, 13.779], [0.562, 1.372, 8.976], [1.663, 2.332, 17.031], [3.634, 2.498, 18.646], [9.343, 6.167, 13.988], [10.125, 2.168, 15.08], [6.234, 0.707, 14.779]]}, "run_times": ["melt and quench of 2 cells with the learned potential PET-MAD, 64 runs (164 atoms): 2,143 to 8,063 s each on 4 vCPUs (AMD EPYC, Intel Xeon).", "r²SCAN relaxation, 127 runs (164 atoms): 98 to 1,112 s each on 16 vCPUs (AMD EPYC, Intel Xeon).", "HSE06 single point, 3 runs (164 atoms): 463 to 929 s each on 16 vCPUs (AMD EPYC, Intel Xeon)."]}